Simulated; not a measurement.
{"series": "H that leaves one passivated site, to end in a nearby bond (at H183, a dangling bond on C, backed by three C (a C on a Si site of the top layer)) in a stack of SiO₂ on the polar faces of 4H-SiC (model 4), by the charge", "what_changes": "the charge", "about": "These values are gathered from the members' own records, and the series may have further members that aren't given here. A pair of members is compared in the methods that have both. The methods disagree on it if two put it in opposite orders, each by more than any stated margin, and it's otherwise too close to tell if one is within that margin. Signs are counted likewise. A percentage is null where the mean size is within the margin. Agreement between methods doesn't show that they're right.", "quantities": [{"quantity": "the reverse barrier, in eV", "methods_and_checks": [{"for": ["−1", "+1"], "about": "Plane-wave PAW DFT, with waves that fade out about a cutoff of 510 eV and end at 561, the one k-point (¼, ¼, ¼) and 0.01 eV of Gaussian smearing. A learned potential proposed each route, and r²SCAN and HSE06 each relaxed its ends and its elastic band, unless a member's note says otherwise. The other hybrids are single points on HSE06's path, and the other functionals on r²SCAN's. Each member has its own lowest route, so the partner atoms can differ, as well as what the series changes. A route has a start and an end. Each is this route's own local minimum, with the reactants or the products side by side, and their lowest form can lie well under it. Against 10 measured activation energies of H₂'s reaction with dangling bonds and of the H's loss, with zero-point terms, HSE06 was 0.35 eV off on average (16% of their size). That missed our marks, but beat predicting no change between like cases. The others' mean misses were: HISS 0.36 eV (17%), r²SCAN 0.39 eV (18%). At the Si and Ge of a channel, its barriers counted from H₂ in the gas were on average 0.33 eV too low (21%), and its energies to free an H atom 0.48 eV too high (18%). Some of the measured barriers count from H₂ dissolved in the oxide, which could move that first error by 0.1 eV (6%) either way. Those are all in Si, SiGe, SiC or SiO₂, and no other material's, passivant's or step's energy was checked. For SiO₂ on the polar faces of 4H-SiC (model 4), the HSE06 barrier for holes from 4H-SiC into amorphous SiO₂, at its (0001) face, is 0.30 eV (11%) under the median of 4 laboratories' measurements, which span 1.1 eV. For SiO₂ on the polar faces of 4H-SiC (model 4), the HSE06 barrier for electrons from the valence edge of 4H-SiC into amorphous SiO₂, at its (0001) face, is 1.05 eV (18%) under one laboratory's measurement."}, {"for": ["no added charge"], "about": "Plane-wave PAW DFT, with waves that fade out about a cutoff of 510 eV and end at 561, the one k-point (¼, ¼, ¼) and 0.01 eV of Gaussian smearing. A learned potential proposed each route, and r²SCAN and HSE06 each relaxed its ends and its elastic band, unless a member's note says otherwise. The other hybrids are single points on HSE06's path, and the other functionals on r²SCAN's. Each member has its own lowest route, so the partner atoms can differ, as well as what the series changes. A route has a start and an end. Each is this route's own local minimum, with the reactants or the products side by side, and their lowest form can lie well under it. Against 10 measured activation energies of H₂'s reaction with dangling bonds and of the H's loss, with zero-point terms, HSE06 was 0.35 eV off on average (16% of their size). That missed our marks, but beat predicting no change between like cases. The others' mean misses were: HISS 0.36 eV (17%), r²SCAN 0.39 eV (18%). At the Si and Ge of a channel, its barriers counted from H₂ in the gas were on average 0.33 eV too low (21%), and its energies to free an H atom 0.48 eV too high (18%). Some of the measured barriers count from H₂ dissolved in the oxide, which could move that first error by 0.1 eV (6%) either way. Those are all in Si, SiGe, SiC or SiO₂, and no other material's, passivant's or step's energy was checked."}], "members": [{"member": "−1", "note": "It breaks C153–Si170 and C169–H281. It forms C153–H281 and Si170–Si171. In HSE06 and r²SCAN H281 ends on C153 alone, and not midway in a bond. In r²SCAN another route's end, with the products placed otherwise, lies 0.77 eV under this one's, so the barrier from there is that much higher.", "HSE06": 1.29, "HISS": 1.48, "r²SCAN": 1.21}, {"member": "no added charge", "note": "It breaks C169–H281. It forms Si172–H281 and Si173–H281. In r²SCAN another route's end, with the products placed otherwise, lies 0.14 eV under this one's, so the barrier from there is that much higher.", "HSE06": 1.03, "HISS": 1.04, "r²SCAN": 1.04, "RPBE": 1.0}, {"member": "+1", "note": "It breaks C169–H281. It forms C152–H281. In HSE06 and r²SCAN H281 ends on C152 alone, and not midway in a bond. In HSE06 the path from the end has to climb at least 0.69 eV out of a well past the top, which is more than its barrier. So no rate is given that way. In HSE06 the path passes a well of at least 0.69 eV, so it is more than one step, and only one of its tops was climbed.", "HSE06": 0.17, "HISS": 0.21, "r²SCAN": 0.13}], "agreement": {"margin": 0.05, "all methods": {"on_each_member's_sign": {"agree": 3, "disagree": 0}, "on_each_pair's_order": {"agree": 3, "disagree": 0}}, "HISS against HSE06": {"on_each_member's_sign": {"agree": 3, "disagree": 0}, "on_each_pair's_order": {"agree": 3, "disagree": 0}, "mean_difference": 0.08, "mean_absolute_difference_as_percent_of_the_mean_size": 9.6, "mean_absolute_difference_in_changes_between_members_as_percent_of_their_mean_size": 16.1}, "r²SCAN against HSE06": {"on_each_member's_sign": {"agree": 3, "disagree": 0}, "on_each_pair's_order": {"agree": 3, "disagree": 0}, "mean_difference": -0.0367, "mean_absolute_difference_as_percent_of_the_mean_size": 5.2, "mean_absolute_difference_in_changes_between_members_as_percent_of_their_mean_size": 8.0}}}, {"quantity": "the top's height over the separated reactants, with the site neutral, any molecule in the gas and any carrier at the band edge of 4H-SiC, in eV", "methods_and_checks": [{"for": ["−1", "+1"], "about": "Plane-wave PAW DFT, with waves that fade out about a cutoff of 510 eV and end at 561, the one k-point (¼, ¼, ¼) and 0.01 eV of Gaussian smearing. A learned potential proposed each route, and r²SCAN and HSE06 each relaxed its ends and its elastic band, unless a member's note says otherwise. The other hybrids are single points on HSE06's path, and the other functionals on r²SCAN's. Each member has its own lowest route, so the partner atoms can differ, as well as what the series changes. A route has a start and an end. Each is this route's own local minimum, with the reactants or the products side by side, and their lowest form can lie well under it. Against 10 measured activation energies of H₂'s reaction with dangling bonds and of the H's loss, with zero-point terms, HSE06 was 0.35 eV off on average (16% of their size). That missed our marks, but beat predicting no change between like cases. The others' mean misses were: HISS 0.36 eV (17%), r²SCAN 0.39 eV (18%). At the Si and Ge of a channel, its barriers counted from H₂ in the gas were on average 0.33 eV too low (21%), and its energies to free an H atom 0.48 eV too high (18%). Some of the measured barriers count from H₂ dissolved in the oxide, which could move that first error by 0.1 eV (6%) either way. Those are all in Si, SiGe, SiC or SiO₂, and no other material's, passivant's or step's energy was checked. For SiO₂ on the polar faces of 4H-SiC (model 4), the HSE06 barrier for holes from 4H-SiC into amorphous SiO₂, at its (0001) face, is 0.30 eV (11%) under the median of 4 laboratories' measurements, which span 1.1 eV. For SiO₂ on the polar faces of 4H-SiC (model 4), the HSE06 barrier for electrons from the valence edge of 4H-SiC into amorphous SiO₂, at its (0001) face, is 1.05 eV (18%) under one laboratory's measurement."}, {"for": ["no added charge"], "about": "Plane-wave PAW DFT, with waves that fade out about a cutoff of 510 eV and end at 561, the one k-point (¼, ¼, ¼) and 0.01 eV of Gaussian smearing. A learned potential proposed each route, and r²SCAN and HSE06 each relaxed its ends and its elastic band, unless a member's note says otherwise. The other hybrids are single points on HSE06's path, and the other functionals on r²SCAN's. Each member has its own lowest route, so the partner atoms can differ, as well as what the series changes. A route has a start and an end. Each is this route's own local minimum, with the reactants or the products side by side, and their lowest form can lie well under it. Against 10 measured activation energies of H₂'s reaction with dangling bonds and of the H's loss, with zero-point terms, HSE06 was 0.35 eV off on average (16% of their size). That missed our marks, but beat predicting no change between like cases. The others' mean misses were: HISS 0.36 eV (17%), r²SCAN 0.39 eV (18%). At the Si and Ge of a channel, its barriers counted from H₂ in the gas were on average 0.33 eV too low (21%), and its energies to free an H atom 0.48 eV too high (18%). Some of the measured barriers count from H₂ dissolved in the oxide, which could move that first error by 0.1 eV (6%) either way. Those are all in Si, SiGe, SiC or SiO₂, and no other material's, passivant's or step's energy was checked."}], "members": [{"member": "−1", "note": "It breaks C153–Si170 and C169–H281. It forms C153–H281 and Si170–Si171. In HSE06 and r²SCAN H281 ends on C153 alone, and not midway in a bond. In r²SCAN another route's end, with the products placed otherwise, lies 0.77 eV under this one's, so the barrier from there is that much higher.", "HSE06": 5.01, "HISS": 5.17, "r²SCAN": 4.89}, {"member": "no added charge", "note": "It breaks C169–H281. It forms Si172–H281 and Si173–H281. In r²SCAN another route's end, with the products placed otherwise, lies 0.14 eV under this one's, so the barrier from there is that much higher.", "HSE06": 4.67, "HISS": 4.95, "r²SCAN": 4.57, "RPBE": 4.36}, {"member": "+1", "note": "It breaks C169–H281. It forms C152–H281. In HSE06 and r²SCAN H281 ends on C152 alone, and not midway in a bond. In HSE06 the path from the end has to climb at least 0.69 eV out of a well past the top, which is more than its barrier. So no rate is given that way. In HSE06 the path passes a well of at least 0.69 eV, so it is more than one step, and only one of its tops was climbed.", "HSE06": 2.12, "HISS": 1.92, "r²SCAN": 2.41}], "agreement": {"margin": 0.05, "all methods": {"on_each_member's_sign": {"agree": 3, "disagree": 0}, "on_each_pair's_order": {"agree": 3, "disagree": 0}}, "HISS against HSE06": {"on_each_member's_sign": {"agree": 3, "disagree": 0}, "on_each_pair's_order": {"agree": 3, "disagree": 0}, "mean_difference": 0.08, "mean_absolute_difference_as_percent_of_the_mean_size": 5.4, "mean_absolute_difference_in_changes_between_members_as_percent_of_their_mean_size": 16.6}, "r²SCAN against HSE06": {"on_each_member's_sign": {"agree": 3, "disagree": 0}, "on_each_pair's_order": {"agree": 3, "disagree": 0}, "mean_difference": 0.0233, "mean_absolute_difference_as_percent_of_the_mean_size": 4.3, "mean_absolute_difference_in_changes_between_members_as_percent_of_their_mean_size": 14.2}}}]}